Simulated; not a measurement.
{"formula": "La2NSeF", "space_group": "C2/m", "property": "band gap", "method": {"name": "HSE06, without phonons or spin–orbit coupling, but for the values that name the coupling", "program": "dft", "known_error": "In our tests on 150 semiconductors to which it gave 1 to 4 eV, HSE06 missed the measured gap by 0.3 eV on average, and was up to about 1 eV too narrow in ionic ones."}, "notes": ["HSE06's band edges were sought on its k-mesh, at points where the ground state's bands lie at or near their edges, and where its own levels pointed to a narrower gap. So a place that symmetry doesn't fix is usually taken from those bands, and is only rough.", "Coordinates of k are in the reciprocal axes of the conventional cell."], "structure": {"cell": {"a": 13.559, "b": 4.073, "c": 9.865, "beta": 125.72}, "sites": [["La", "4i", 0.0628, 0, 0.3286], ["La", "4i", 0.3414, 0, 0.9184], ["N", "4i", 0.4609, 0, 0.8178], ["Se", "4i", 0.3163, 0, 0.3645], ["F", "4i", 0.1541, 0, 0.9294]], "relaxed_in": "r²SCAN", "starting_structure": "a calculated one from the Alexandria database"}, "values": {"band_gap_eV": 3.02, "gap_type": "indirect", "valence_top_at": "near k = (0, 0.5, 0)", "conduction_bottom_at": "Γ", "least_direct_gap_eV": 3.29, "least_direct_gap_at": "near k = (0, 0.12, 0)", "band_gap_with_spin_orbit_eV": 3.01}, "ground_state": {"method": "r²SCAN", "program": "dft", "energy_above_hull_meV_per_atom": 16, "band_gap_eV": 2.38, "magnetic_order": "none"}, "notes_on_the_results": {"notes": ["The gap with spin–orbit coupling is HSE06's, less the 0.01 eV that the coupling takes from the gap in r²SCAN on this structure."]}, "run_times": {"this_property": ["HSE06 single point with band energies (10 atoms, 54 k-points, bands at 9 k-points): 31 s on 16 vCPUs (AMD EPYC).", "r²SCAN+SOC single point with band energies (10 atoms, 48 k-points, with a search for the band edges over many further k-points): 15 s on 16 vCPUs (AMD EPYC).", "Together these used 12 vCPU-minutes.", "Of these, the runs added for a study of the band edges with spin–orbit coupling (methods run: r²SCAN+SOC) used 4.0 vCPU-minutes.", "A calculation may also rest on runs that weren't added for it."]}}